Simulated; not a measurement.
{"material": "ZrC on H-terminated diamond(001)", "family": "contacts to diamond", "design": {"semiconductor": "diamond", "face": "(001)", "contact": "ZrC", "termination": "H"}, "name": "ZrC on H-terminated diamond(001)", "semiconductor": "diamond", "semiconductor_face": "(001)", "contact": "ZrC", "contact_structure": "rock salt", "contact_space_group": "Fm-3m", "spin": "none, so any magnetic order is left out", "terminating_element": "H", "segregated_element": null, "method": "Periodic cells of alternating semiconductor and contact, each with two interfaces and its own orientation of the contact, which takes the strain. The learned potential PET-MAD chose each cell's endings and arrangement. Our DFT code then relaxed all but the semiconductor's middle in r²SCAN (PAW, 480 eV). A barrier joins r²SCAN's Fermi level to the bulk's HSE06 band edges through the electrostatic potential in that middle, with spin–orbit coupling in the valence edge. It and the interface energy are means of the cell's two interfaces. The interface energy is against the bulk semiconductor and the strained contact, whose strain energy is the learned potential's, at the chemical potentials given, which are in the middle of any range that is left free, and against the pure element for any added atoms. That with no reservoir has each cell at the potentials that favour it least, of those that the two crystals allow. A relaxation has settled once its forces are under 0.12 eV/Å and the next step promises under 0.03 eV, or once they are under 0.35 eV/Å and two steps have gained under 0.03 eV.", "check_against_measurements": {"summary": "This method failed its comparison with measurements on such contacts. Against published hole barriers of 38 contacts on bare or terminated diamond, it was 0.62 eV off (root mean square), and 0.31 eV too high on average. The difference between two contacts or terminations was 0.66 eV off, which ties with the 0.67 eV of predicting none. Compounds and interface energies are unchecked. That comparison came before terminated faces were made to keep their order, and a rerun of most of those cases was no better. The calculated gap is 5.30 eV, against a measured 5.47 (as quoted by Baumann and Nemanich, Journal of Applied Physics 83, 2072, 1998). So these values are this method's, and aren't known to be a real contact's.", "properties": {}}, "notes": ["every interface is clean and at 0 K; the search lets the outer 3 to 4 Å of each crystal mix, which for a reactive metal can take up most or all of the contact, as that may be only 11 Å thick", "the search is short and can miss the lowest arrangement, and the barriers have no image lowering or band bending", "the k-mesh is shifted to leave out the zone's centre, so states at a band's very edge aren't sampled; a negative barrier means that the Fermi level lies in the band, and its size is rough", "VASP supplied the band edges' small steps from the k-mesh to the true extrema, and the spin–orbit shift", "each face has one terminating atom for each of its outer atoms, and the search favoured arrangements that keep that layer on it under the contact"], "caution": "Some of these results are doubtful; see the notes after them.", "electron_barrier_eV": 4.19, "hole_barrier_eV": 1.11, "hse06_band_gap_eV": 5.3, "interface_energy_J_per_m2": 2.16, "interface_energy_with_no_reservoir_J_per_m2": 2.16, "values_are": "means over the cells", "cells_without_a_result": 0, "barrier_standard_error_eV": 0.6, "barrier_standard_error_is": "from these cells' scatter", "chemical_potentials_against_the_elements_eV": {"C": 0.0, "Zr": -2.13}, "cells": [{"contact_face": "(311)", "contact_strains_percent": [6.9, -3.3], "area_angstrom2": 38.0, "formula": "C136H12Zr18", "electron_barrier_eV": 2.98, "hole_barrier_eV": 2.31, "interface_energy_J_per_m2": 2.72, "k_mesh": [6, 4, 1], "largest_force_eV_per_angstrom": 0.248, "relaxation_settled": true, "thickest_mixed_layer_angstrom": 0.0, "contact_atoms": 34, "contact_atoms_over_3.6_angstrom_from_the_semiconductors": 32, "structure_from_the_learned_potential": {"lattice_angstrom": [[2.518, 5.035, 0.0], [-5.035, 5.035, 0.0], [-1.435, -0.035, 33.825]], "species": ["Zr", "Zr", "C", "C", "Zr", "Zr", "C", "C", "Zr", "Zr", "H", "H", "H", "H", "H", "H", "C", "C", "C", "C", "C", "C", "C", "C", "C", "C", "C", "C", "C", "C", "C", "C", "C", "C", "C", "C", "C", "C", "C", "C", "C", "C", "C", "C", "C", "C", "C", "C", "C", "C", "C", "C", "C", "C", "C", "C", "C", "C", "C", "C", "C", "C", "C", "C", "C", "C", "C", "C", "C", "C", "C", "C", "C", "C", "C", "C", "C", "C", "C", "C", "C", "C", "C", "C", "C", "C", "C", "C", "C", "C", "C", "C", "C", "C", "C", "C", "C", "C", "C", "C", "C", "C", "C", "C", "C", "C", "C", "C", "C", "C", "C", "C", "C", "C", "C", "C", "C", "C", "C", "C", "C", "C", "C", "C", "C", "C", "C", "C", "C", "C", "C", "C", "C", "C", "C", "C", "H", "H", "H", "H", "H", "H", "Zr", "Zr", "C", "C", "Zr", "Zr", "C", "C", "Zr", "Zr", "C", "C", "Zr", "Zr", "C", "C", "Zr", "Zr", "C", "C", "Zr", "Zr", "C", "C"], "cartesian_positions_angstrom": [[-0.635, 5.254, -13.7], [-3.151, 7.769, -13.698], [-0.39, 2.974, -12.85], [-2.909, 5.495, -12.835], [-0.194, 0.656, -12.36], [-2.711, 3.174, -12.357], [0.011, 5.905, -11.501], [-2.505, 8.412, -11.488], [0.399, 3.768, -10.994], [-2.103, 6.283, -10.975], [-1.28, 2.474, -8.959], [-3.749, 7.523, -8.959], [1.286, 5.079, -8.947], [-3.798, 5.036, -8.944], [-1.25, 5.015, -8.941], [-1.237, 7.582, -8.926], [-1.258, 7.106, -7.933], [-1.259, 2.063, -7.934], [-3.778, 5.482, -7.936], [1.258, 5.486, -7.927], [-3.778, 7.099, -7.927], [-1.265, 5.488, -7.929], [-0.002, 2.428, -7.132], [-0.002, 5.126, -7.132], [-2.518, 7.459, -7.128], [0.002, 7.459, -7.128], [-2.522, 5.123, -7.128], [-0.002, 0.094, -7.128], [-0.001, 3.779, -6.317], [-2.52, 3.772, -6.314], [-2.521, 8.813, -6.319], [0.0, 1.259, -6.144], [-2.514, 6.293, -6.143], [-0.002, 6.292, -6.144], [-3.78, 3.778, -5.387], [-1.26, 3.775, -5.39], [1.256, 3.776, -5.388], [-1.258, 6.293, -5.291], [-1.26, 1.257, -5.295], [-3.775, 6.294, -5.296], [-1.259, 7.563, -4.448], [1.257, 5.025, -4.449], [-3.776, 5.028, -4.447], [1.26, 2.525, -4.45], [-1.255, 5.024, -4.45], [-1.261, 2.526, -4.451], [0.0, 0.0, -3.561], [0.0, 2.518, -3.561], [0.0, 5.036, -3.561], [0.0, 7.553, -3.561], [-2.518, 5.036, -3.561], [-2.518, 7.553, -3.561], [0.0, 1.259, -2.67], [0.0, 3.777, -2.67], [0.0, 6.294, -2.67], [-2.518, 3.777, -2.67], [-2.518, 6.294, -2.67], [-2.518, 8.812, -2.67], [-1.259, 8.812, -1.78], [-3.777, 6.294, -1.78], [1.259, 3.777, -1.78], [-1.259, 1.259, -1.78], [-1.259, 3.777, -1.78], [-1.259, 6.294, -1.78], [-3.777, 5.036, -0.89], [-3.777, 7.553, -0.89], [1.259, 5.036, -0.89], [-1.259, 2.518, -0.89], [-1.259, 5.036, -0.89], [-1.259, 7.553, -0.89], [0.0, 7.553, 0.0], [-2.518, 5.036, 0.0], [-2.518, 7.553, 0.0], [0.0, 0.0, 0.0], [0.0, 2.518, 0.0], [0.0, 5.036, 0.0], [-2.518, 3.777, 0.89], [-2.518, 6.294, 0.89], [-2.518, 8.812, 0.89], [0.0, 1.259, 0.89], [0.0, 3.777, 0.89], [0.0, 6.294, 0.89], [-1.259, 1.259, 1.78], [-1.259, 3.777, 1.78], [-1.259, 6.294, 1.78], [-1.259, 8.812, 1.78], [-3.777, 6.294, 1.78], [1.259, 3.777, 1.78], [-1.259, 2.518, 2.67], [-1.259, 5.036, 2.67], [-1.259, 7.553, 2.67], [-3.777, 5.036, 2.67], [-3.777, 7.553, 2.67], [1.259, 5.036, 2.67], [0.0, 0.0, 3.561], [0.0, 2.518, 3.561], [0.0, 5.036, 3.561], [-2.518, 2.518, 3.561], [-2.518, 5.036, 3.561], [-2.518, 7.553, 3.561], [-2.52, 8.798, 4.446], [-0.0, 6.306, 4.45], [-0.001, 1.272, 4.445], [-0.002, 3.764, 4.447], [-2.518, 6.308, 4.447], [-2.516, 3.763, 4.45], [1.258, 3.763, 5.336], [-1.257, 1.27, 5.334], [-1.258, 3.763, 5.336], [-3.778, 6.311, 5.331], [-1.262, 8.798, 5.332], [-1.262, 6.308, 5.335], [1.258, 5.035, 6.174], [-3.777, 5.037, 6.169], [-1.258, 5.034, 6.173], [-1.263, 2.516, 6.274], [-1.258, 7.555, 6.274], [-3.774, 7.552, 6.276], [-5.036, 5.034, 7.025], [0.001, 5.036, 7.024], [-2.519, 5.036, 7.027], [-2.52, 2.517, 7.201], [-0.001, 2.516, 7.2], [-2.516, 7.557, 7.203], [0.003, 1.164, 8.017], [-2.519, 3.865, 8.014], [-0.0, 3.87, 8.014], [-2.521, 6.206, 8.016], [-0.0, 6.203, 8.013], [-2.516, 8.907, 8.02], [-1.258, 5.844, 8.808], [1.256, 5.851, 8.823], [1.259, 4.233, 8.821], [-3.776, 5.839, 8.818], [-1.262, 4.227, 8.818], [-3.774, 4.226, 8.821], [1.257, 3.76, 9.83], [-1.284, 3.78, 9.82], [-1.231, 1.279, 9.831], [-1.242, 6.277, 9.836], [-3.808, 6.259, 9.833], [-3.742, 3.813, 9.852], [0.14, 4.924, 11.858], [-2.373, 7.434, 11.869], [0.526, 2.793, 12.369], [-1.985, 5.3, 12.386], [-1.785, 2.997, 13.235], [-4.3, 5.512, 13.238], [0.933, 5.708, 13.719], [-1.588, 8.228, 13.728], [1.174, 3.435, 14.578], [-1.343, 5.951, 14.58], [-3.655, 6.157, 15.214], [-1.136, 3.638, 15.214], [-0.905, 1.355, 15.962], [-3.422, 3.871, 15.963], [1.848, 4.104, 16.645], [-0.669, 6.621, 16.646], [-0.447, 4.328, 17.353], [-2.966, 6.847, 17.353], [-0.222, 2.028, 18.062], [-2.741, 4.546, 18.061], [0.012, 7.301, 18.741], [-2.506, 9.818, 18.742], [0.245, 5.01, 19.495], [-2.275, 7.53, 19.494]]}, "structure_relaxed_in_r2scan": {"lattice_angstrom": [[2.518, 5.035, 0.0], [-5.035, 5.035, 0.0], [-1.471, -0.024, 34.187]], "species": ["Zr", "Zr", "C", "C", "Zr", "Zr", "C", "C", "Zr", "Zr", "H", "H", "H", "H", "H", "H", "C", "C", "C", "C", "C", "C", "C", "C", "C", "C", "C", "C", "C", "C", "C", "C", "C", "C", "C", "C", "C", "C", "C", "C", "C", "C", "C", "C", "C", "C", "C", "C", "C", "C", "C", "C", "C", "C", "C", "C", "C", "C", "C", "C", "C", "C", "C", "C", "C", "C", "C", "C", "C", "C", "C", "C", "C", "C", "C", "C", "C", "C", "C", "C", "C", "C", "C", "C", "C", "C", "C", "C", "C", "C", "C", "C", "C", "C", "C", "C", "C", "C", "C", "C", "C", "C", "C", "C", "C", "C", "C", "C", "C", "C", "C", "C", "C", "C", "C", "C", "C", "C", "C", "C", "C", "C", "C", "C", "C", "C", "C", "C", "C", "C", "C", "C", "C", "C", "C", "C", "H", "H", "H", "H", "H", "H", "Zr", "Zr", "C", "C", "Zr", "Zr", "C", "C", "Zr", "Zr", "C", "C", "Zr", "Zr", "C", "C", "Zr", "Zr", "C", "C", "Zr", "Zr", "C", "C"], "cartesian_positions_angstrom": [[-0.603, 5.27, -13.944], [-3.115, 7.776, -13.937], [-0.377, 2.965, -13.11], [-2.893, 5.486, -13.102], [-0.15, 0.671, -12.582], [-2.666, 3.199, -12.567], [0.036, 5.891, -11.735], [-2.493, 8.41, -11.714], [0.363, 3.729, -11.246], [-2.119, 6.228, -11.223], [-1.277, 2.476, -8.959], [-3.77, 7.527, -8.958], [1.276, 5.086, -8.966], [-3.795, 5.058, -8.957], [-1.265, 5.036, -8.948], [-1.246, 7.568, -8.936], [-1.259, 7.112, -7.937], [-1.256, 2.065, -7.94], [-3.775, 5.484, -7.943], [1.264, 5.482, -7.944], [-3.775, 7.106, -7.936], [-1.26, 5.489, -7.937], [0.003, 2.43, -7.132], [0.004, 5.126, -7.134], [-2.517, 7.468, -7.128], [0.004, 7.466, -7.13], [-2.517, 5.127, -7.13], [0.002, 0.09, -7.132], [0.002, 3.779, -6.319], [-2.518, 3.778, -6.319], [-2.517, 8.815, -6.32], [0.002, 1.258, -6.14], [-2.519, 6.297, -6.138], [0.001, 6.294, -6.14], [-3.778, 3.779, -5.393], [-1.258, 3.777, -5.394], [1.262, 3.777, -5.394], [-1.259, 6.295, -5.292], [-1.256, 1.257, -5.292], [-3.777, 6.296, -5.291], [-1.259, 7.562, -4.45], [1.258, 5.026, -4.449], [-3.777, 5.028, -4.449], [1.258, 2.527, -4.449], [-1.258, 5.026, -4.45], [-1.259, 2.525, -4.451], [0.0, 0.0, -3.561], [0.0, 2.518, -3.561], [0.0, 5.036, -3.561], [0.0, 7.553, -3.561], [-2.518, 5.036, -3.561], [-2.518, 7.553, -3.561], [0.0, 1.259, -2.67], [0.0, 3.777, -2.67], [0.0, 6.294, -2.67], [-2.518, 3.777, -2.67], [-2.518, 6.294, -2.67], [-2.518, 8.812, -2.67], [-1.259, 8.812, -1.78], [-3.777, 6.294, -1.78], [1.259, 3.777, -1.78], [-1.259, 1.259, -1.78], [-1.259, 3.777, -1.78], [-1.259, 6.294, -1.78], [-3.777, 5.036, -0.89], [-3.777, 7.553, -0.89], [1.259, 5.036, -0.89], [-1.259, 2.518, -0.89], [-1.259, 5.036, -0.89], [-1.259, 7.553, -0.89], [0.0, 7.553, 0.0], [-2.518, 5.036, 0.0], [-2.518, 7.553, 0.0], [0.0, 0.0, 0.0], [0.0, 2.518, 0.0], [0.0, 5.036, 0.0], [-2.518, 3.777, 0.89], [-2.518, 6.294, 0.89], [-2.518, 8.812, 0.89], [0.0, 1.259, 0.89], [0.0, 3.777, 0.89], [0.0, 6.294, 0.89], [-1.259, 1.259, 1.78], [-1.259, 3.777, 1.78], [-1.259, 6.294, 1.78], [-1.259, 8.812, 1.78], [-3.777, 6.294, 1.78], [1.259, 3.777, 1.78], [-1.259, 2.518, 2.67], [-1.259, 5.036, 2.67], [-1.259, 7.553, 2.67], [-3.777, 5.036, 2.67], [-3.777, 7.553, 2.67], [1.259, 5.036, 2.67], [0.0, 0.0, 3.561], [0.0, 2.518, 3.561], [0.0, 5.036, 3.561], [-2.518, 2.518, 3.561], [-2.518, 5.036, 3.561], [-2.518, 7.553, 3.561], [-2.519, 8.798, 4.445], [-0.002, 6.308, 4.447], [-0.001, 1.273, 4.446], [-0.002, 3.763, 4.446], [-2.518, 6.308, 4.447], [-2.519, 3.762, 4.448], [1.258, 3.761, 5.338], [-1.26, 1.275, 5.337], [-1.26, 3.763, 5.338], [-3.778, 6.308, 5.336], [-1.263, 8.799, 5.338], [-1.26, 6.31, 5.339], [1.26, 5.037, 6.172], [-3.776, 5.036, 6.173], [-1.261, 5.036, 6.172], [-1.26, 2.519, 6.286], [-1.26, 7.554, 6.286], [-3.778, 7.55, 6.286], [-5.034, 5.038, 7.024], [-0.0, 5.037, 7.018], [-2.519, 5.039, 7.022], [-2.519, 2.519, 7.211], [-0.002, 2.52, 7.21], [-2.518, 7.551, 7.21], [-0.0, 1.171, 8.019], [-2.519, 3.869, 8.016], [-0.003, 3.87, 8.014], [-2.519, 6.202, 8.02], [-0.002, 6.205, 8.015], [-2.519, 8.902, 8.018], [-1.258, 5.845, 8.813], [1.256, 5.85, 8.822], [1.254, 4.229, 8.815], [-3.779, 5.846, 8.824], [-1.261, 4.228, 8.819], [-3.777, 4.231, 8.819], [1.26, 3.772, 9.819], [-1.284, 3.791, 9.824], [-1.248, 1.275, 9.823], [-1.234, 6.275, 9.83], [-3.801, 6.255, 9.84], [-3.746, 3.821, 9.84], [0.174, 4.988, 12.013], [-2.32, 7.493, 12.037], [0.535, 2.812, 12.506], [-1.99, 5.33, 12.528], [-1.806, 2.989, 13.357], [-4.322, 5.512, 13.369], [0.939, 5.734, 13.89], [-1.578, 8.255, 13.9], [1.158, 3.444, 14.726], [-1.353, 5.952, 14.73], [-3.665, 6.168, 15.335], [-1.145, 3.649, 15.335], [-0.91, 1.37, 16.101], [-3.426, 3.882, 16.102], [1.83, 4.107, 16.778], [-0.688, 6.627, 16.78], [-0.454, 4.339, 17.487], [-2.974, 6.858, 17.485], [-0.222, 2.054, 18.195], [-2.739, 4.57, 18.193], [-0.001, 7.314, 18.871], [-2.516, 9.826, 18.871], [0.237, 5.029, 19.638], [-2.282, 7.548, 19.638]]}}, {"contact_face": "(100)", "contact_strains_percent": [-4.4, -4.4], "area_angstrom2": 50.7, "formula": "C206H16Zr30", "electron_barrier_eV": 4.7, "hole_barrier_eV": 0.6, "interface_energy_J_per_m2": 1.69, "k_mesh": [4, 4, 1], "largest_force_eV_per_angstrom": 0.226, "relaxation_settled": true, "thickest_mixed_layer_angstrom": 0.0, "contact_atoms": 60, "contact_atoms_over_3.6_angstrom_from_the_semiconductors": 60, "structure_from_the_learned_potential": {"lattice_angstrom": [[5.035, 5.035, 0.0], [-5.035, 5.035, 0.0], [0.531, -4.666, 38.626]], "species": ["Zr", "Zr", "Zr", "C", "Zr", "C", "C", "Zr", "C", "C", "Zr", "Zr", "Zr", "Zr", "Zr", "C", "C", "C", "C", "C", "H", "H", "H", "H", "H", "H", "H", "H", "C", "C", "C", "C", "C", "C", "C", "C", "C", "C", "C", "C", "C", "C", "C", "C", "C", "C", "C", "C", "C", "C", "C", "C", "C", "C", "C", "C", "C", "C", "C", "C", "C", "C", "C", "C", "C", "C", "C", "C", "C", "C", "C", "C", "C", "C", "C", "C", "C", "C", "C", "C", "C", "C", "C", "C", "C", "C", "C", "C", "C", "C", "C", "C", "C", "C", "C", "C", "C", "C", "C", "C", "C", "C", "C", "C", "C", "C", "C", "C", "C", "C", "C", "C", "C", "C", "C", "C", "C", "C", "C", "C", "C", "C", "C", "C", "C", "C", "C", "C", "C", "C", "C", "C", "C", "C", "C", "C", "C", "C", "C", "C", "C", "C", "C", "C", "C", "C", "C", "C", "C", "C", "C", "C", "C", "C", "C", "C", "C", "C", "C", "C", "C", "C", "C", "C", "C", "C", "C", "C", "C", "C", "C", "C", "C", "C", "C", "C", "C", "C", "C", "C", "C", "C", "C", "C", "C", "C", "C", "C", "C", "C", "C", "C", "C", "C", "C", "C", "C", "C", "C", "C", "C", "C", "C", "C", "H", "H", "H", "H", "H", "H", "H", "H", "C", "C", "C", "C", "C", "Zr", "Zr", "Zr", "Zr", "Zr", "C", "C", "Zr", "C", "C", "C", "Zr", "Zr", "Zr", "Zr", "Zr", "C", "Zr", "C", "Zr", "C", "Zr", "C", "Zr", "C", "Zr", "C", "Zr", "C", "Zr", "C", "Zr", "C", "Zr", "C"], "cartesian_positions_angstrom": [[-0.336, 4.209, -15.285], [0.67, 7.23, -15.284], [3.692, 6.223, -15.285], [-1.344, 6.223, -15.235], [-3.358, 5.216, -15.283], [-2.35, 3.201, -15.235], [1.678, 5.216, -15.235], [2.685, 3.202, -15.282], [0.671, 2.194, -15.234], [-0.336, 9.244, -15.234], [-2.349, 3.199, -12.945], [1.679, 5.214, -12.943], [-1.342, 6.22, -12.942], [0.672, 2.192, -12.941], [-0.335, 9.241, -12.94], [0.672, 7.232, -12.883], [-0.335, 4.21, -12.884], [2.685, 3.202, -12.876], [-3.356, 5.216, -12.877], [3.692, 6.224, -12.878], [-1.24, 3.778, -9.839], [1.244, 6.298, -9.834], [-1.242, 1.259, -9.832], [-1.239, 8.804, -9.823], [1.247, 8.814, -9.831], [1.237, 3.766, -9.825], [-1.237, 6.289, -9.832], [1.243, 1.249, -9.829], [-0.811, 3.775, -8.833], [0.814, 6.292, -8.828], [-0.815, 1.258, -8.826], [-0.802, 8.807, -8.819], [-0.802, 6.289, -8.826], [0.805, 3.772, -8.82], [0.814, 8.812, -8.827], [0.801, 1.257, -8.827], [-1.163, 2.518, -8.018], [1.167, 7.552, -8.019], [3.875, 5.032, -8.015], [-1.166, 7.544, -8.018], [-1.166, 5.032, -8.017], [1.164, 2.514, -8.014], [-3.869, 5.037, -8.018], [1.167, 5.034, -8.018], [-2.518, 7.549, -7.207], [2.52, 5.037, -7.204], [2.519, 7.548, -7.21], [-2.519, 5.028, -7.204], [-0.001, 2.515, -7.026], [0.004, 0.002, -7.025], [-0.001, 7.552, -7.03], [0.002, 5.035, -7.03], [-2.519, 3.767, -6.279], [2.515, 6.296, -6.278], [2.515, 3.774, -6.282], [-2.514, 6.289, -6.283], [0.002, 1.258, -6.174], [0.004, 3.777, -6.18], [-0.004, 8.809, -6.181], [-0.002, 6.294, -6.179], [-3.768, 3.774, -5.342], [1.273, 3.776, -5.337], [1.269, 6.291, -5.336], [3.761, 3.78, -5.341], [-3.758, 6.289, -5.338], [-1.268, 3.778, -5.34], [3.764, 6.293, -5.338], [-1.272, 6.293, -5.337], [-3.763, 5.03, -4.448], [-1.272, 5.035, -4.448], [-1.274, 2.518, -4.451], [-1.273, 7.555, -4.451], [1.275, 2.514, -4.45], [1.272, 7.553, -4.449], [1.273, 5.032, -4.447], [3.762, 5.037, -4.446], [0.0, 0.0, -3.561], [0.0, 2.518, -3.561], [-2.518, 2.518, -3.561], [-2.518, 5.036, -3.561], [2.518, 2.518, -3.561], [2.518, 5.036, -3.561], [0.0, 5.036, -3.561], [0.0, 7.553, -3.561], [0.0, 1.259, -2.67], [0.0, 3.777, -2.67], [-2.518, 3.777, -2.67], [-2.518, 6.294, -2.67], [2.518, 3.777, -2.67], [2.518, 6.294, -2.67], [0.0, 6.294, -2.67], [0.0, 8.812, -2.67], [-3.777, 3.777, -1.78], [1.259, 1.259, -1.78], [-1.259, 1.259, -1.78], [-1.259, 3.777, -1.78], [-1.259, 6.294, -1.78], [3.777, 3.777, -1.78], [1.259, 3.777, -1.78], [1.259, 6.294, -1.78], [-3.777, 5.036, -0.89], [1.259, 2.518, -0.89], [-1.259, 2.518, -0.89], [-1.259, 5.036, -0.89], [-1.259, 7.553, -0.89], [3.777, 5.036, -0.89], [1.259, 5.036, -0.89], [1.259, 7.553, -0.89], [-2.518, 2.518, 0.0], [-2.518, 5.036, 0.0], [0.0, 0.0, 0.0], [0.0, 2.518, 0.0], [0.0, 5.036, 0.0], [0.0, 7.553, 0.0], [2.518, 2.518, 0.0], [2.518, 5.036, 0.0], [-2.518, 3.777, 0.89], [-2.518, 6.294, 0.89], [0.0, 1.259, 0.89], [0.0, 3.777, 0.89], [0.0, 6.294, 0.89], [0.0, 8.812, 0.89], [2.518, 3.777, 0.89], [2.518, 6.294, 0.89], [-1.259, 1.259, 1.78], [-1.259, 3.777, 1.78], [-3.777, 3.777, 1.78], [1.259, 1.259, 1.78], [1.259, 3.777, 1.78], [1.259, 6.294, 1.78], [-1.259, 6.294, 1.78], [3.777, 3.777, 1.78], [-1.259, 2.518, 2.67], [-1.259, 5.036, 2.67], [-3.777, 5.036, 2.67], [1.259, 2.518, 2.67], [1.259, 5.036, 2.67], [1.259, 7.553, 2.67], [-1.259, 7.553, 2.67], [3.777, 5.036, 2.67], [0.0, 0.0, 3.561], [0.0, 2.518, 3.561], [-2.518, 2.518, 3.561], [-2.518, 5.036, 3.561], [2.518, 2.518, 3.561], [2.518, 5.036, 3.561], [0.0, 5.036, 3.561], [0.0, 7.553, 3.561], [-2.521, 3.777, 4.443], [2.52, 3.777, 4.443], [2.516, 6.292, 4.444], [-2.517, 6.294, 4.445], [-0.003, 3.777, 4.455], [0.0, 1.259, 4.455], [-0.001, 6.293, 4.457], [0.001, 8.812, 4.457], [-1.276, 3.779, 5.338], [3.762, 6.302, 5.337], [-3.762, 6.299, 5.338], [1.273, 3.776, 5.334], [-3.763, 3.776, 5.342], [-1.274, 6.301, 5.341], [3.763, 3.78, 5.34], [1.272, 6.296, 5.339], [1.269, 7.554, 6.229], [-1.274, 2.523, 6.232], [-1.276, 7.559, 6.23], [1.271, 2.521, 6.228], [-1.274, 5.037, 6.228], [1.272, 5.034, 6.225], [-3.766, 5.038, 6.225], [3.758, 5.04, 6.226], [-0.004, 7.558, 7.066], [-0.004, 0.003, 7.062], [-0.001, 2.521, 7.068], [0.0, 5.041, 7.068], [-2.522, 2.521, 7.168], [2.514, 2.523, 7.171], [2.514, 5.04, 7.172], [-2.522, 5.04, 7.167], [-0.007, 6.301, 7.914], [-0.005, 8.817, 7.914], [-0.004, 1.26, 7.913], [-0.007, 3.782, 7.915], [2.511, 6.299, 8.096], [2.51, 3.78, 8.098], [-2.524, 6.298, 8.093], [-2.523, 3.78, 8.094], [-1.17, 8.817, 8.901], [1.158, 8.823, 8.904], [-1.172, 6.301, 8.901], [1.156, 6.305, 8.901], [1.159, 1.262, 8.904], [-1.17, 1.259, 8.902], [-1.17, 3.781, 8.904], [1.155, 3.785, 8.905], [-0.817, 5.042, 9.712], [0.8, 2.522, 9.711], [-0.817, 7.558, 9.712], [4.22, 5.038, 9.716], [-4.236, 5.042, 9.719], [0.799, 7.563, 9.712], [-0.816, 2.52, 9.711], [0.799, 5.047, 9.709], [-1.25, 5.041, 10.714], [-1.252, 7.564, 10.715], [3.789, 5.042, 10.72], [1.239, 2.522, 10.715], [-1.243, 2.51, 10.717], [1.223, 7.569, 10.718], [-3.799, 5.045, 10.723], [1.223, 5.044, 10.716], [-2.83, 5.591, 13.775], [3.21, 3.576, 13.776], [-0.818, 1.561, 13.78], [1.197, 7.604, 13.777], [0.19, 4.583, 13.784], [0.189, 9.619, 13.849], [1.195, 2.569, 13.851], [-0.818, 6.598, 13.85], [2.202, 5.591, 13.854], [-1.826, 3.576, 13.854], [0.189, 9.618, 16.146], [-1.825, 3.576, 16.147], [3.211, 3.576, 16.199], [-0.818, 6.597, 16.147], [2.204, 5.59, 16.148], [1.197, 2.568, 16.148], [-2.832, 5.591, 16.2], [-0.817, 1.562, 16.201], [0.19, 4.583, 16.201], [1.196, 7.605, 16.202], [2.207, 5.59, 18.581], [-2.829, 5.589, 18.573], [1.2, 2.569, 18.581], [1.199, 7.603, 18.574], [0.192, 9.619, 18.581], [0.192, 4.582, 18.574], [-0.815, 6.597, 18.581], [-0.815, 1.561, 18.574], [-1.822, 3.576, 18.581], [3.214, 3.575, 18.573], [0.194, 4.581, 20.961], [0.194, 9.616, 20.964], [-0.813, 1.56, 20.96], [-0.813, 6.594, 20.965], [3.216, 3.574, 20.96], [-1.82, 3.573, 20.965], [-2.827, 5.588, 20.96], [2.208, 5.587, 20.965], [1.202, 7.603, 20.961], [1.201, 2.566, 20.965]]}, "structure_relaxed_in_r2scan": {"lattice_angstrom": [[5.035, 5.035, 0.0], [-5.035, 5.035, 0.0], [0.522, -4.652, 38.621]], "species": ["Zr", "Zr", "Zr", "C", "Zr", "C", "C", "Zr", "C", "C", "Zr", "Zr", "Zr", "Zr", "Zr", "C", "C", "C", "C", "C", "H", "H", "H", "H", "H", "H", "H", "H", "C", "C", "C", "C", "C", "C", "C", "C", "C", "C", "C", "C", "C", "C", "C", "C", "C", "C", "C", "C", "C", "C", "C", "C", "C", "C", "C", "C", "C", "C", "C", "C", "C", "C", "C", "C", "C", "C", "C", "C", "C", "C", "C", "C", "C", "C", "C", "C", "C", "C", "C", "C", "C", "C", "C", "C", "C", "C", "C", "C", "C", "C", "C", "C", "C", "C", "C", "C", "C", "C", "C", "C", "C", "C", "C", "C", "C", "C", "C", "C", "C", "C", "C", "C", "C", "C", "C", "C", "C", "C", "C", "C", "C", "C", "C", "C", "C", "C", "C", "C", "C", "C", "C", "C", "C", "C", "C", "C", "C", "C", "C", "C", "C", "C", "C", "C", "C", "C", "C", "C", "C", "C", "C", "C", "C", "C", "C", "C", "C", "C", "C", "C", "C", "C", "C", "C", "C", "C", "C", "C", "C", "C", "C", "C", "C", "C", "C", "C", "C", "C", "C", "C", "C", "C", "C", "C", "C", "C", "C", "C", "C", "C", "C", "C", "C", "C", "C", "C", "C", "C", "C", "C", "C", "C", "C", "C", "H", "H", "H", "H", "H", "H", "H", "H", "C", "C", "C", "C", "C", "Zr", "Zr", "Zr", "Zr", "Zr", "C", "C", "Zr", "C", "C", "C", "Zr", "Zr", "Zr", "Zr", "Zr", "C", "Zr", "C", "Zr", "C", "Zr", "C", "Zr", "C", "Zr", "C", "Zr", "C", "Zr", "C", "Zr", "C", "Zr", "C"], "cartesian_positions_angstrom": [[-0.332, 4.202, -15.273], [0.675, 7.223, -15.273], [3.697, 6.215, -15.273], [-1.339, 6.216, -15.245], [-3.353, 5.209, -15.273], [-2.346, 3.194, -15.246], [1.682, 5.208, -15.246], [2.69, 3.194, -15.272], [0.675, 2.187, -15.244], [-0.332, 9.237, -15.244], [-2.346, 3.194, -12.933], [1.682, 5.209, -12.931], [-1.338, 6.215, -12.928], [0.675, 2.188, -12.928], [-0.332, 9.236, -12.926], [0.676, 7.223, -12.9], [-0.332, 4.202, -12.901], [2.689, 3.194, -12.894], [-3.352, 5.208, -12.896], [3.696, 6.216, -12.896], [-1.231, 3.781, -9.839], [1.232, 6.301, -9.837], [-1.234, 1.255, -9.844], [-1.25, 8.808, -9.842], [1.236, 8.815, -9.835], [1.236, 3.774, -9.842], [-1.245, 6.297, -9.836], [1.241, 1.256, -9.844], [-0.811, 3.776, -8.827], [0.808, 6.294, -8.827], [-0.811, 1.257, -8.835], [-0.814, 8.81, -8.836], [-0.812, 6.297, -8.828], [0.809, 3.778, -8.833], [0.808, 8.812, -8.827], [0.81, 1.263, -8.837], [-1.168, 2.514, -8.024], [1.169, 7.553, -8.019], [3.865, 5.034, -8.028], [-1.171, 7.556, -8.019], [-1.173, 5.036, -8.022], [1.167, 2.519, -8.025], [-3.871, 5.04, -8.025], [1.17, 5.035, -8.022], [-2.522, 7.552, -7.212], [2.52, 5.037, -7.214], [2.52, 7.555, -7.213], [-2.523, 5.036, -7.215], [-0.0, 2.517, -7.03], [-0.004, 0.002, -7.032], [-0.0, 7.552, -7.028], [-0.001, 5.036, -7.032], [-2.519, 3.778, -6.286], [2.515, 6.295, -6.286], [2.516, 3.778, -6.288], [-2.519, 6.293, -6.286], [-0.002, 1.259, -6.177], [0.001, 3.777, -6.18], [-0.005, 8.814, -6.181], [-0.003, 6.292, -6.175], [-3.768, 3.777, -5.344], [1.272, 3.775, -5.34], [1.271, 6.296, -5.338], [3.76, 3.779, -5.341], [-3.764, 6.293, -5.34], [-1.272, 3.776, -5.343], [3.76, 6.296, -5.34], [-1.276, 6.295, -5.337], [-3.763, 5.034, -4.451], [-1.272, 5.033, -4.451], [-1.272, 2.52, -4.45], [-1.272, 7.556, -4.45], [1.273, 2.517, -4.45], [1.272, 7.556, -4.45], [1.272, 5.035, -4.451], [3.763, 5.037, -4.45], [0.0, 0.0, -3.561], [0.0, 2.518, -3.561], [-2.518, 2.518, -3.561], [-2.518, 5.036, -3.561], [2.518, 2.518, -3.561], [2.518, 5.036, -3.561], [0.0, 5.036, -3.561], [0.0, 7.553, -3.561], [0.0, 1.259, -2.67], [0.0, 3.777, -2.67], [-2.518, 3.777, -2.67], [-2.518, 6.294, -2.67], [2.518, 3.777, -2.67], [2.518, 6.294, -2.67], [0.0, 6.294, -2.67], [0.0, 8.812, -2.67], [-3.777, 3.777, -1.78], [1.259, 1.259, -1.78], [-1.259, 1.259, -1.78], [-1.259, 3.777, -1.78], [-1.259, 6.294, -1.78], [3.777, 3.777, -1.78], [1.259, 3.777, -1.78], [1.259, 6.294, -1.78], [-3.777, 5.036, -0.89], [1.259, 2.518, -0.89], [-1.259, 2.518, -0.89], [-1.259, 5.036, -0.89], [-1.259, 7.553, -0.89], [3.777, 5.036, -0.89], [1.259, 5.036, -0.89], [1.259, 7.553, -0.89], [-2.518, 2.518, 0.0], [-2.518, 5.036, 0.0], [0.0, 0.0, 0.0], [0.0, 2.518, 0.0], [0.0, 5.036, 0.0], [0.0, 7.553, 0.0], [2.518, 2.518, 0.0], [2.518, 5.036, 0.0], [-2.518, 3.777, 0.89], [-2.518, 6.294, 0.89], [0.0, 1.259, 0.89], [0.0, 3.777, 0.89], [0.0, 6.294, 0.89], [0.0, 8.812, 0.89], [2.518, 3.777, 0.89], [2.518, 6.294, 0.89], [-1.259, 1.259, 1.78], [-1.259, 3.777, 1.78], [-3.777, 3.777, 1.78], [1.259, 1.259, 1.78], [1.259, 3.777, 1.78], [1.259, 6.294, 1.78], [-1.259, 6.294, 1.78], [3.777, 3.777, 1.78], [-1.259, 2.518, 2.67], [-1.259, 5.036, 2.67], [-3.777, 5.036, 2.67], [1.259, 2.518, 2.67], [1.259, 5.036, 2.67], [1.259, 7.553, 2.67], [-1.259, 7.553, 2.67], [3.777, 5.036, 2.67], [0.0, 0.0, 3.561], [0.0, 2.518, 3.561], [-2.518, 2.518, 3.561], [-2.518, 5.036, 3.561], [2.518, 2.518, 3.561], [2.518, 5.036, 3.561], [0.0, 5.036, 3.561], [0.0, 7.553, 3.561], [-2.518, 3.776, 4.447], [2.52, 3.776, 4.448], [2.518, 6.294, 4.448], [-2.516, 6.294, 4.448], [-0.001, 3.776, 4.455], [0.001, 1.259, 4.455], [-0.0, 6.295, 4.455], [0.001, 8.812, 4.455], [-1.274, 3.779, 5.342], [3.764, 6.294, 5.342], [-3.762, 6.293, 5.341], [1.273, 3.779, 5.34], [-3.763, 3.778, 5.342], [-1.272, 6.295, 5.343], [3.765, 3.779, 5.342], [1.272, 6.294, 5.342], [1.278, 7.554, 6.232], [-1.27, 2.519, 6.23], [-1.271, 7.555, 6.231], [1.278, 2.519, 6.23], [-1.27, 5.037, 6.232], [1.277, 5.036, 6.232], [-3.758, 5.036, 6.234], [3.764, 5.037, 6.233], [0.003, 7.556, 7.069], [0.003, 0.001, 7.07], [0.004, 2.519, 7.068], [0.003, 5.039, 7.07], [-2.513, 2.514, 7.178], [2.521, 2.521, 7.18], [2.521, 5.035, 7.179], [-2.513, 5.035, 7.179], [0.004, 6.298, 7.921], [0.006, 8.814, 7.923], [0.006, 1.26, 7.921], [0.003, 3.778, 7.92], [2.52, 6.292, 8.105], [2.521, 3.779, 8.106], [-2.516, 6.294, 8.102], [-2.518, 3.775, 8.101], [-1.165, 8.81, 8.912], [1.173, 8.815, 8.916], [-1.168, 6.295, 8.91], [1.172, 6.299, 8.914], [1.174, 1.26, 8.914], [-1.166, 1.256, 8.91], [-1.17, 3.776, 8.909], [1.172, 3.779, 8.913], [-0.804, 5.035, 9.713], [0.814, 2.519, 9.72], [-0.804, 7.551, 9.718], [4.228, 5.034, 9.719], [-4.221, 5.038, 9.724], [0.817, 7.557, 9.724], [-0.806, 2.517, 9.714], [0.816, 5.039, 9.719], [-1.231, 5.036, 10.723], [-1.236, 7.558, 10.726], [3.8, 5.033, 10.727], [1.248, 2.518, 10.728], [-1.228, 2.509, 10.724], [1.238, 7.559, 10.733], [-3.787, 5.042, 10.73], [1.236, 5.034, 10.731], [-2.831, 5.592, 13.792], [3.21, 3.578, 13.793], [-0.818, 1.564, 13.797], [1.198, 7.606, 13.794], [0.19, 4.585, 13.799], [0.19, 9.621, 13.824], [1.196, 2.571, 13.825], [-0.817, 6.599, 13.826], [2.204, 5.592, 13.83], [-1.824, 3.578, 13.83], [0.19, 9.62, 16.142], [-1.825, 3.578, 16.144], [3.211, 3.578, 16.17], [-0.817, 6.6, 16.142], [2.204, 5.592, 16.144], [1.197, 2.571, 16.143], [-2.832, 5.592, 16.17], [-0.817, 1.564, 16.171], [0.19, 4.585, 16.171], [1.196, 7.607, 16.171], [2.204, 5.592, 18.561], [-2.831, 5.592, 18.553], [1.197, 2.571, 18.561], [1.197, 7.606, 18.553], [0.19, 9.62, 18.561], [0.19, 4.585, 18.554], [-0.817, 6.599, 18.561], [-0.817, 1.564, 18.553], [-1.824, 3.578, 18.562], [3.211, 3.578, 18.553], [0.19, 4.585, 20.957], [0.19, 9.62, 20.965], [-0.817, 1.564, 20.958], [-0.817, 6.599, 20.966], [3.211, 3.578, 20.957], [-1.824, 3.578, 20.966], [-2.832, 5.592, 20.957], [2.204, 5.592, 20.966], [1.197, 7.606, 20.957], [1.197, 2.571, 20.965]]}}, {"contact_face": "(100)", "contact_strains_percent": [6.9, 6.9], "area_angstrom2": 25.4, "formula": "C100H8Zr12", "electron_barrier_eV": 4.88, "hole_barrier_eV": 0.42, "interface_energy_J_per_m2": 2.05, "k_mesh": [6, 6, 1], "largest_force_eV_per_angstrom": 0.187, "relaxation_settled": true, "thickest_mixed_layer_angstrom": 0.0, "contact_atoms": 24, "contact_atoms_over_3.6_angstrom_from_the_semiconductors": 24, "structure_from_the_learned_potential": {"lattice_angstrom": [[5.035, 0.0, 0.0], [0.0, 5.035, 0.0], [1.376, 2.463, 38.178]], "species": ["C", "C", "Zr", "Zr", "Zr", "Zr", "C", "C", "H", "H", "H", "H", "C", "C", "C", "C", "C", "C", "C", "C", "C", "C", "C", "C", "C", "C", "C", "C", "C", "C", "C", "C", "C", "C", "C", "C", "C", "C", "C", "C", "C", "C", "C", "C", "C", "C", "C", "C", "C", "C", "C", "C", "C", "C", "C", "C", "C", "C", "C", "C", "C", "C", "C", "C", "C", "C", "C", "C", "C", "C", "C", "C", "C", "C", "C", "C", "C", "C", "C", "C", "C", "C", "C", "C", "C", "C", "C", "C", "C", "C", "C", "C", "C", "C", "C", "C", "C", "C", "C", "C", "H", "H", "H", "H", "C", "C", "Zr", "Zr", "Zr", "Zr", "C", "C", "C", "C", "Zr", "Zr", "C", "C", "Zr", "Zr"], "cartesian_positions_angstrom": [[3.694, 0.008, -16.055], [1.171, 2.522, -16.053], [3.699, 2.522, -16.089], [1.161, 0.019, -16.087], [3.648, 5.002, -13.886], [1.21, 2.547, -13.884], [3.66, 2.58, -13.83], [1.228, 5.029, -13.822], [2.508, 1.282, -10.717], [-0.006, 3.764, -10.719], [2.52, 3.768, -10.717], [5.039, 1.279, -10.716], [2.516, 1.717, -9.714], [2.518, 3.332, -9.715], [-0.002, 3.328, -9.716], [0.003, 1.712, -9.712], [3.778, 1.359, -8.907], [1.261, 1.356, -8.902], [3.774, 3.69, -8.907], [1.258, 3.684, -8.907], [3.774, 0.008, -8.094], [1.257, 0.001, -8.094], [3.777, 2.523, -7.916], [1.259, 2.523, -7.912], [2.515, 0.004, -7.166], [-0.0, 5.039, -7.166], [2.518, 2.522, -7.062], [-0.002, 2.524, -7.062], [2.52, 1.248, -6.225], [2.515, 3.792, -6.222], [5.03, 3.796, -6.223], [-0.001, 1.252, -6.226], [3.773, 3.792, -5.336], [3.777, 1.248, -5.337], [1.255, 3.794, -5.336], [1.259, 1.247, -5.34], [3.777, 2.52, -4.453], [1.258, 2.518, -4.455], [3.778, 0.003, -4.444], [1.258, 0.006, -4.443], [2.518, 2.518, -3.561], [2.518, 0.0, -3.561], [0.0, 2.518, -3.561], [0.0, 0.0, -3.561], [2.518, 3.777, -2.67], [2.518, 1.259, -2.67], [0.0, 3.777, -2.67], [0.0, 1.259, -2.67], [3.777, 1.259, -1.78], [3.777, 3.777, -1.78], [1.259, 1.259, -1.78], [1.259, 3.777, -1.78], [3.777, 2.518, -0.89], [3.777, 5.036, -0.89], [1.259, 2.518, -0.89], [1.259, 5.036, -0.89], [0.0, 0.0, 0.0], [0.0, 2.518, 0.0], [2.518, 0.0, 0.0], [2.518, 2.518, 0.0], [0.0, 1.259, 0.89], [0.0, 3.777, 0.89], [2.518, 1.259, 0.89], [2.518, 3.777, 0.89], [1.259, 3.777, 1.78], [1.259, 1.259, 1.78], [3.777, 3.777, 1.78], [3.777, 1.259, 1.78], [1.259, 0.0, 2.67], [1.259, 2.518, 2.67], [3.777, 0.0, 2.67], [3.777, 2.518, 2.67], [2.518, 2.518, 3.561], [2.518, 0.0, 3.561], [5.036, 2.518, 3.561], [5.036, 0.0, 3.561], [0.003, 1.244, 4.451], [2.52, 3.791, 4.45], [-0.0, 3.791, 4.449], [2.521, 1.245, 4.453], [1.261, 1.244, 5.341], [3.778, 3.792, 5.338], [1.258, 3.791, 5.335], [3.781, 1.248, 5.341], [1.26, 2.52, 6.178], [3.775, 2.52, 6.18], [1.263, -0.003, 6.282], [3.777, 5.036, 6.284], [2.518, 2.521, 7.032], [-0.001, 2.519, 7.027], [2.518, 0.001, 7.211], [0.004, 0.001, 7.206], [2.517, 1.355, 8.019], [0.002, 1.355, 8.019], [-0.001, 3.684, 8.017], [2.514, 3.685, 8.025], [3.776, 1.712, 8.827], [3.778, 3.327, 8.829], [1.26, 1.711, 8.829], [1.255, 3.325, 8.832], [3.774, 3.76, 9.833], [3.779, 1.281, 9.831], [1.262, 3.759, 9.835], [1.258, 1.278, 9.833], [2.511, 0.011, 12.957], [0.081, 2.427, 12.965], [2.493, 2.428, 13.016], [0.056, 0.002, 13.021], [2.55, 4.987, 15.224], [5.049, 2.488, 15.227], [2.544, 2.476, 15.191], [0.021, 4.99, 15.192], [2.537, 5.0, 17.505], [0.039, 2.468, 17.506], [2.532, 2.471, 17.509], [0.034, 5.003, 17.509], [0.021, 4.997, 19.808], [2.559, 2.469, 19.809], [0.016, 2.471, 19.806], [2.554, 4.999, 19.805]]}, "structure_relaxed_in_r2scan": {"lattice_angstrom": [[5.035, 0.0, 0.0], [0.0, 5.035, 0.0], [1.373, 2.465, 38.082]], "species": ["C", "C", "Zr", "Zr", "Zr", "Zr", "C", "C", "H", "H", "H", "H", "C", "C", "C", "C", "C", "C", "C", "C", "C", "C", "C", "C", "C", "C", "C", "C", "C", "C", "C", "C", "C", "C", "C", "C", "C", "C", "C", "C", "C", "C", "C", "C", "C", "C", "C", "C", "C", "C", "C", "C", "C", "C", "C", "C", "C", "C", "C", "C", "C", "C", "C", "C", "C", "C", "C", "C", "C", "C", "C", "C", "C", "C", "C", "C", "C", "C", "C", "C", "C", "C", "C", "C", "C", "C", "C", "C", "C", "C", "C", "C", "C", "C", "C", "C", "C", "C", "C", "C", "H", "H", "H", "H", "C", "C", "Zr", "Zr", "Zr", "Zr", "C", "C", "C", "C", "Zr", "Zr", "C", "C", "Zr", "Zr"], "cartesian_positions_angstrom": [[3.694, 0.013, -16.007], [1.165, 2.526, -16.006], [3.693, 2.525, -16.033], [1.161, 0.013, -16.033], [3.658, 5.025, -13.848], [1.193, 2.544, -13.846], [3.659, 2.564, -13.794], [1.214, 5.032, -13.792], [2.518, 1.286, -10.736], [0.001, 3.756, -10.733], [2.515, 3.754, -10.74], [5.038, 1.278, -10.732], [2.52, 1.709, -9.726], [2.518, 3.331, -9.729], [-0.002, 3.328, -9.725], [0.002, 1.705, -9.723], [3.777, 1.348, -8.912], [1.263, 1.347, -8.915], [3.776, 3.69, -8.916], [1.258, 3.688, -8.918], [3.778, 0.001, -8.1], [1.257, -0.001, -8.105], [3.779, 2.521, -7.921], [1.259, 2.519, -7.924], [2.515, -0.0, -7.177], [0.002, 5.037, -7.174], [2.518, 2.519, -7.071], [0.002, 2.519, -7.068], [2.515, 1.247, -6.233], [2.518, 3.79, -6.231], [5.038, 3.791, -6.23], [-0.002, 1.247, -6.229], [3.777, 3.793, -5.339], [3.773, 1.243, -5.34], [1.26, 3.794, -5.337], [1.258, 1.242, -5.339], [3.776, 2.518, -4.456], [1.259, 2.517, -4.456], [3.776, 0.001, -4.442], [1.26, 0.001, -4.441], [2.518, 2.518, -3.561], [2.518, 0.0, -3.561], [0.0, 2.518, -3.561], [0.0, 0.0, -3.561], [2.518, 3.777, -2.67], [2.518, 1.259, -2.67], [0.0, 3.777, -2.67], [0.0, 1.259, -2.67], [3.777, 1.259, -1.78], [3.777, 3.777, -1.78], [1.259, 1.259, -1.78], [1.259, 3.777, -1.78], [3.777, 2.518, -0.89], [3.777, 5.036, -0.89], [1.259, 2.518, -0.89], [1.259, 5.036, -0.89], [0.0, 0.0, 0.0], [0.0, 2.518, 0.0], [2.518, 0.0, 0.0], [2.518, 2.518, 0.0], [0.0, 1.259, 0.89], [0.0, 3.777, 0.89], [2.518, 1.259, 0.89], [2.518, 3.777, 0.89], [1.259, 3.777, 1.78], [1.259, 1.259, 1.78], [3.777, 3.777, 1.78], [3.777, 1.259, 1.78], [1.259, 0.0, 2.67], [1.259, 2.518, 2.67], [3.777, 0.0, 2.67], [3.777, 2.518, 2.67], [2.518, 2.518, 3.561], [2.518, 0.0, 3.561], [5.036, 2.518, 3.561], [5.036, 0.0, 3.561], [-0.0, 1.246, 4.449], [2.52, 3.79, 4.452], [0.001, 3.79, 4.452], [2.518, 1.245, 4.45], [1.258, 1.244, 5.34], [3.778, 3.789, 5.346], [1.26, 3.789, 5.344], [3.777, 1.245, 5.34], [1.259, 2.515, 6.178], [3.774, 2.515, 6.178], [1.262, 0.001, 6.288], [3.776, 5.038, 6.288], [2.517, 2.517, 7.032], [-0.001, 2.516, 7.029], [2.518, 0.001, 7.216], [0.001, 0.003, 7.213], [2.519, 1.348, 8.025], [0.0, 1.349, 8.025], [-0.002, 3.689, 8.018], [2.517, 3.688, 8.023], [3.777, 1.709, 8.834], [3.776, 3.332, 8.832], [1.26, 1.709, 8.834], [1.256, 3.333, 8.832], [3.772, 3.758, 9.841], [3.776, 1.279, 9.842], [1.261, 3.756, 9.842], [1.26, 1.282, 9.843], [2.519, -0.011, 12.944], [0.072, 2.44, 12.946], [2.515, 2.449, 12.998], [0.049, -0.019, 12.999], [2.549, 4.986, 15.185], [5.053, 2.478, 15.185], [2.551, 2.477, 15.158], [0.022, 4.988, 15.158], [2.536, 4.993, 17.465], [0.039, 2.474, 17.465], [2.53, 2.47, 17.47], [0.032, 4.993, 17.471], [0.017, 4.992, 19.769], [2.556, 2.477, 19.77], [0.012, 2.473, 19.764], [2.55, 4.991, 19.764]]}}], "notes_on_the_results": {"notes": ["at hole barriers under 0.59 eV the Fermi level is inside r²SCAN's own valence band, whose holes may hold the barrier up"]}, "run_times": ["structure search with the learned potential PET-MAD, 4 runs (120 to 252 atoms): 712 to 2,071 s each on 16 vCPUs (AMD EPYC).", "r²SCAN relaxation in our DFT code, 3 runs (120 to 252 atoms): 149 to 482 s each on 16 vCPUs (AMD EPYC, Intel Xeon).", "r²SCAN single point in our DFT code, 3 runs (120 to 252 atoms): 233 to 726 s each on 16 vCPUs (AMD EPYC, Intel Xeon)."]}